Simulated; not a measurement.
{"formula": "MgVPt14", "space_group": "P4/mmm", "property": "relaxed structure and formation energy", "method": {"name": "r²SCAN", "program": "our DFT code", "known_error": "On magnetic metals in our tests, it missed measured formation enthalpies by 0.08 eV per atom and volumes by 2% on average. Its competing phases and elements may have used any of our builds. Put on one zero, their energies agreed within 0.13 meV per atom in nine of ten, but about one magnetic run in fifty ended in another state."}, "notes": ["A learned potential took the relaxation's first steps, and DFT finished it. No distortion of lower symmetry was looked for, except any that an order of spins or orbitals brings, so the crystal may be unstable against one.", "The values with spin–orbit coupling rest on a further run, with no atom moved and the spins started along c. All the others leave it out. In our tests on six compounds, our DFT code and VASP differed by 0.01 eV per atom on average in the coupling's effect on the formation energy.", "The hull is built from a list of measured and predicted phases of these elements, in the same method. Most of those were relaxed by a learned potential and then loosely by DFT, which in a few left the potential's cell as it was.", "In our tests the cohesive energies of 22 transition metals missed by 0.4 eV per atom on average, and a compound carries its elements' errors in proportion.", "The states at the Fermi level are averaged over about 0.1 eV.", "A label such as Pt1 counts that element's sites, in the structure's order.", "The formation energy is relative to hcp Mg, bcc V and fcc Pt.", "Our list of phases has no other structure of this formula, so none was compared.", "r²SCAN can give a metal moments that are too large, or that the real one lacks, and can choose the wrong order."], "caution": "Some of these results are doubtful; see the notes after them.", "structure": {"cell": {"a": 5.517, "c": 7.931}, "sites": [["Mg", "1a", 0, 0, 0], ["V", "1c", 0.5, 0.5, 0], ["Pt", "1b", 0, 0, 0.5], ["Pt", "1d", 0.5, 0.5, 0.5], ["Pt", "2e", 0, 0.5, 0.5], ["Pt", "2f", 0, 0.5, 0], ["Pt", "8r", 0.2525, 0.2525, 0.2427]], "relaxed_in": "r²SCAN", "before_relaxation": {"source": "a calculated one from the Alexandria database", "space_group": "P4/mmm", "cell": {"a": 5.599, "c": 7.865}, "sites": [["Mg", "1a", 0, 0, 0], ["V", "1c", 0.5, 0.5, 0], ["Pt", "1b", 0, 0, 0.5], ["Pt", "1d", 0.5, 0.5, 0.5], ["Pt", "2e", 0, 0.5, 0.5], ["Pt", "2f", 0, 0.5, 0], ["Pt", "8r", 0.253, 0.253, 0.2428]]}}, "values": {"formation_energy_eV_per_atom": -0.307, "energy_above_hull_meV_per_atom": 28, "cohesive_energy_eV_per_atom": 5.68, "band_gap_eV": 0.0, "states_at_fermi_level_per_eV_per_atom": 1.09, "unenhanced_sommerfeld_coefficient_mJ_per_K2_per_mol_of_atoms": 2.58, "density_g_per_cm3": 19.31, "volume_Å3_per_atom": 15.08, "magnetic_order": "antiferromagnetic", "kind_of_order_is_decided_in_this_method": false, "net_moment_μB_per_formula_unit": 0.0, "formation_energy_with_spin_orbit_eV_per_atom": -0.292, "band_gap_with_spin_orbit_eV": 0.0, "states_at_fermi_level_with_spin_orbit_per_eV_per_atom": 1.1, "dimensions_of_bonding": 3, "is_polar": false, "nearest_neighbours_Å": {"Pt–Pt": 2.73, "V–Pt": 2.73, "Mg–Pt": 2.75}, "neighbours": {"Mg": "12 Pt (8 at 2.75 and 4 at 2.76 Å) [cuboctahedron]", "V": "12 Pt (8 at 2.73 and 4 at 2.76 Å) [cuboctahedron]", "Pt1, Pt2 and Pt3": "12 Pt at 2.76 to 2.84 Å [cuboctahedron]", "Pt4": "8 Pt at 2.74 Å, 2 Mg at 2.76 Å and 2 V at 2.76 Å [cuboctahedron]", "Pt5": "1 V at 2.73 Å, 10 Pt at 2.73 to 2.84 Å and 1 Mg at 2.75 Å [cuboctahedron]"}, "shortest_distances_of_other_pairs_Å": {"Mg–V": 3.9}, "lowest_mixture_of_other_formulas": [{"formula": "VPt8", "space_group": "I4/mmm", "share_of_atoms": 0.536, "formation_energy_eV_per_atom": -0.294, "structure_is_from": "the Materials Project"}, {"formula": "MgPt7", "space_group": "Fm-3m", "share_of_atoms": 0.405, "formation_energy_eV_per_atom": -0.348, "structure_is_from": "the Materials Project"}, {"formula": "Mg4VPt15", "space_group": "P4/mmm", "share_of_atoms": 0.059, "formation_energy_eV_per_atom": -0.62, "structure_is_by_analogy": true}], "energy_above_that_mixture_meV_per_atom": 28}, "notes_on_the_results": {"notes": ["The magnetic order is undecided, since the lowest states are too close to rank with confidence."]}, "run_times": {"relaxation_and_ground_state": ["The learned potential PET-OMat, first guess at the structure, which DFT may not use (16 atoms): 7 s on 4 vCPUs (AMD EPYC).", "Our DFT code, r²SCAN single point, 4 runs (16 atoms): from 27 s (245 k-points, light settings) to 52 s (200 k-points, spin-polarised, light settings) on 4 vCPUs (Intel Xeon), summing to 2.7 min.", "Our DFT code, r²SCAN single point, 11 runs (spin-polarised): from 6 s (16 atoms, 245 k-points, light settings) to 2.9 min (64 atoms, 64 k-points, light settings) on 16 vCPUs, summing to 10 min.", "Our DFT code, r²SCAN relaxation, 3 runs (spin-polarised): from 41 s (16 atoms, 150 k-points, 5 steps) to 4.4 min (32 atoms, 432 k-points, 4 steps) on 16 vCPUs (Intel Xeon), summing to 6.1 min.", "Our DFT code, r²SCAN single point with band energies (32 atoms, 432 k-points, bands at 69 k-points, spin-polarised): 4.2 min on 16 vCPUs (Intel Xeon).", "Our DFT code, r²SCAN single point with density of states (32 atoms, 36 k-points, 288-point k-mesh for the density of states, spin-polarised): 24 s on 16 vCPUs (AMD EPYC).", "Our DFT code, r²SCAN+SOC single point with density of states (32 atoms, 36 k-points, 288-point k-mesh for the density of states): 3.6 min on 16 vCPUs (Intel Xeon).", "Together these used 6.7 vCPU-hours."]}}